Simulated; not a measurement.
{"formula": "Sc3TaN4", "space_group": "Cmmm", "property": "relaxed structure and formation energy", "method": {"name": "r²SCAN", "program": "dft", "known_error": "On compounds other than oxides and halides in our tests, it missed measured formation enthalpies by 0.06 eV per atom and volumes by 1.6% on average. Its competing phases and elements may have used one too. Put on one zero, their energies agreed within 0.13 meV per atom in nine of ten, but about one magnetic run in fifty ended in another state."}, "notes": ["A learned potential took the relaxation's first steps, and DFT finished it. No distortion of lower symmetry was looked for, except any that an order of spins or orbitals brings, so the crystal may be unstable against one.", "The values with spin–orbit coupling rest on a further run, with no atom moved. All the others leave it out.", "The hull is built from a list of measured and predicted phases of these elements, in the same method. Most of those were relaxed by a learned potential and then loosely by DFT, which in a few left the potential's cell as it was.", "In our tests the cohesive energies of 22 transition metals missed by 0.4 eV per atom on average, and a compound carries its elements' errors in proportion.", "The states at the Fermi level are averaged over about 0.1 eV.", "A label such as Sc1 counts that element's sites, in the structure's order.", "The formation energy is relative to hcp Sc (ferromagnetic in r²SCAN, unlike the real metal; the moments lower it by about 40 meV per atom), bcc Ta and N₂ molecules.", "Our list of phases has no other structure of this formula, so none was compared."], "structure": {"cell": {"a": 6.318, "b": 8.891, "c": 3.138}, "sites": [["Sc", "2a", 0, 0, 0], ["Sc", "4f", 0.25, 0.25, 0.5], ["Ta", "2b", 0.5, 0, 0], ["N", "4h", 0.2576, 0, 0.5], ["N", "4i", 0, 0.2563, 0]], "relaxed_in": "r²SCAN", "before_relaxation": {"source": "a calculated one from the Alexandria database", "space_group": "Cmmm", "cell": {"a": 6.351, "b": 8.934, "c": 3.154}, "sites": [["Sc", "2a", 0, 0, 0], ["Sc", "4f", 0.25, 0.25, 0.5], ["Ta", "2b", 0.5, 0, 0], ["N", "4h", 0.2572, 0, 0.5], ["N", "4i", 0, 0.2561, 0]]}}, "values": {"formation_energy_eV_per_atom": -1.996, "energy_above_hull_meV_per_atom": 35, "cohesive_energy_eV_per_atom": 6.9, "band_gap_eV": 0.0, "states_at_fermi_level_per_eV_per_atom": 0.21, "unenhanced_sommerfeld_coefficient_mJ_per_K2_per_mol_of_atoms": 0.5, "density_g_per_cm3": 7.01, "volume_Å3_per_atom": 11.02, "magnetic_order": "none", "formation_energy_with_spin_orbit_eV_per_atom": -1.994, "band_gap_with_spin_orbit_eV": 0.0, "states_at_fermi_level_with_spin_orbit_per_eV_per_atom": 0.21, "dimensions_of_bonding": 3, "is_polar": false, "nearest_neighbours_Å": {"Ta–N": 2.17, "Sc–N": 2.22}, "neighbours": {"Sc1": "6 N (4 at 2.26 and 2 at 2.28 Å), 10 Sc (2 at 3.14 and 8 at 3.15 Å) and 2 Ta at 3.16 Å [ScN₆ octahedron]", "Sc2": "6 N (2 at 2.22 and 4 at 2.23 Å), 8 Sc (2 at 3.14, 4 at 3.15 and 2 at 3.16 Å) and 4 Ta at 3.15 Å [ScN₆ octahedron]", "Ta": "6 N (2 at 2.17 and 4 at 2.19 Å), 2 Ta at 3.14 Å and 10 Sc (8 at 3.15 and 2 at 3.16 Å) [TaN₆ octahedron]", "N1": "2 Ta at 2.19 Å and 4 Sc (2 at 2.22 and 2 at 2.26 Å)", "N2": "1 Ta at 2.17 Å and 5 Sc (4 at 2.23 and 1 at 2.28 Å)"}, "lowest_mixture_of_other_formulas": [{"formula": "Sc9TaN10", "space_group": "P-1", "share_of_atoms": 0.625, "formation_energy_eV_per_atom": -2.13, "structure_is_from": "our own calculations"}, {"formula": "ScTaN2", "space_group": "P6_3/mmc", "share_of_atoms": 0.375, "formation_energy_eV_per_atom": -1.867, "structure_is_from": "the Materials Project"}], "energy_above_that_mixture_meV_per_atom": 35}, "notes_on_the_results": {"notes": ["No lower state came from starting with parallel or opposed spins."]}, "run_times": {"relaxation_and_ground_state": ["The learned potential PET-MAD, first guess at the structure, which DFT may not use (8 atoms): 12 s on 4 vCPUs (Intel Xeon).", "r²SCAN single point, 12 runs: from 3 s (8 atoms, 384 k-points, light settings) to 32 s (16 atoms, 192 k-points, spin-polarised, light settings) on 4 vCPUs, summing to 2.7 min.", "r²SCAN relaxation, 2 runs (8 atoms): 16 s (960 k-points, 4 steps) and 20 s (432 k-points, 5 steps) on 4 vCPUs (Intel Xeon).", "r²SCAN single point with band energies (8 atoms, 540 k-points, bands at 403 k-points): 17 s on 4 vCPUs (Intel Xeon).", "r²SCAN single point with density of states (8 atoms, 250 k-points, 2,000-point k-mesh for the density of states): 11 s on 4 vCPUs (Intel Xeon 6975P-C).", "r²SCAN+SOC single point with density of states (8 atoms, 250 k-points, 2,000-point k-mesh for the density of states): 12 s on 16 vCPUs (AMD EPYC).", "Together these used 19 vCPU-minutes."]}}